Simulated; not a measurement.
{"formula": "Tl2ZnVF6", "space_group": "Fm-3m", "property": "Bader charges", "method": {"name": "r²SCAN+U (U = 1 eV on V), with Bader's analysis of the density", "program": "our DFT code", "known_error": "In our tests on over 100 crystals, our DFT code's and VASP's mean charges of an element differed by 0.01 e in the median, and by about 0.3 e at most, in perchlorates, where our DFT code's match a calculation with all the electrons."}, "notes": ["A Bader charge is not an oxidation state: in a salt it's usually smaller, and in an alloy it also counts how the atoms share the space.", "Our own script averages the atoms' charges, and gives any maximum of the density on a bond between two like atoms of a non-metal or metalloid to those atoms.", "The values leave out spin–orbit coupling.", "The remaining notes are on the crystal's structure and ground state.", "In our tests on five chlorides and bromides, the gap in r²SCAN with a U was up to 1.5 eV too narrow. We have tested no fluoride, whose gap may be several eV too narrow.", "With spin–orbit coupling a gap in r²SCAN+U is usually too narrow, so it needn't be nearer the real one than the gap without.", "r²SCAN+U can choose the wrong magnetic order, or give one to a crystal that really has none."], "caution": "The crystal's structure or ground state is in some doubt; see the notes after the results.", "values": {"mean_charges_e": {"Tl": 0.88, "Zn": 1.53, "V": 1.62, "F": -0.82}, "mean_basin_volumes_Å3": {"Tl": 24.4, "Zn": 8.4, "V": 10.1, "F": 12.7}}, "structure": {"cell": {"a": 8.312}, "sites": [["Tl", "8c", 0.25, 0.25, 0.25], ["Zn", "4a", 0, 0, 0], ["V", "4b", 0.5, 0.5, 0.5], ["F", "24e", 0.2464, 0, 0]], "relaxed_in": "r²SCAN+U (U = 1 eV on V)", "starting_structure": "a calculated one from the Alexandria database"}, "ground_state": {"method": "r²SCAN+U", "program": "our DFT code", "energy_above_hull_meV_per_atom": 2, "magnetic_order": "ferromagnetic", "kind_of_order_is_decided_in_this_method": false}, "notes_on_the_results": {"notes": ["The remaining notes are on the crystal's structure and ground state.", "The magnetic order is undecided, since the lowest states are too close to rank with confidence.", "The gap depends on the order: in r²SCAN+U and on the same k-points, another state, with opposed spins and no net moment, has a gap that is 0.09 eV wider."]}, "run_times": {"this_property": ["Our DFT code, r²SCAN+U single point with Bader charges (10 atoms, 8×8×8 k-mesh, spin-polarised): 40 s on 4 vCPUs (Intel Xeon)."]}}